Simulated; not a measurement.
{"material": "amorphous Sm₀.₇B₀.₃O₁.₅ on Si", "family": "amorphous insulators on silicon, germanium and other cubic channels", "design": {"channel": "Si", "host": "Sm", "guest": "B", "share": 0.3, "nitrogen": 0}, "what": "one cell of amorphous Sm₀.₇B₀.₃O₁.₅", "formula": "Sm28B12O60", "method": "Quenched from the melt with the learned potential PET-MAD, which also gave the vibrations, and relaxed with its cell in r²SCAN (our DFT code). The gap with vibrations is from one snapshot, so its difference from the gap at rest is noisy. A gap is at Γ. It passes over one filled level for every 20 anions, and up to as many empty ones that are spread over fewer than ten atoms. The optical permittivity is from r²SCAN in VASP.", "check_against_measurements": {"summary": "This method failed its check, against internal photoemission from one group on 12 channels and photoemission from seven groups on silicon. Between channels, a change in the insulator's conduction edge over the channel's valence edge was 0.68 eV off (root mean square), where 0.5 was allowed and predicting no change gives 0.70. A change of insulator was 0.69 eV off for electrons, against 0.64, and 0.87 for holes, against 0.92. Without silica, both were about twice as far off as predicting no change. Against internal photoemission, the conduction edges of insulators other than silica lay 0.5 eV too low on silicon, on average, and 0.5 eV too high on germanium. Barriers for holes were 0.7 eV too high on average, and Al₂O₃'s and HfO₂'s on silicon 0.9 to 2.3 eV too high. Nine of the alloy channels weren't compared, SiGe among them. The channel's gap, which the barrier for electrons subtracts, is unchecked, as are the density, the permittivity and the bonds.", "properties": {}}, "known_limit": "Where our DFT code holds a lanthanide's 4f shell in the core, it uses pslibrary's PAW files with an added f projector. That projector was set by agreement with VASP, so a repeat in VASP isn't wholly independent.", "caveats": ["The learned potential treated Sm as Y. DFT has Sm with its 4f shell in the core, so the edges leave out any 4f levels.", "By our own rule, a cell is partly crystallised if its cations' strongest Bragg peak is over half a perfect crystal's. Glassy ones have 0.15 to 0.4 of it, and some lie between.", "The hybrid's gaps of these glasses can miss those of real films by about 2 eV either way. Silica's is 9.9 eV against a measured 8.9 (Afanas'ev and Stesmans, 2000)."], "quench_ps": 13.8, "partly_crystallised": false, "density_g_cm3": 5.937, "optical_permittivity_zz": 3.46, "gap_ev": {"r2scan": 4.304, "hse06": 5.301, "dielectric_dependent_pbe0": 6.387, "dielectric_dependent_pbe0_with_vibrations": 6.326}, "cations": {"B": {"anions_around": 3.0, "median_bond_angstrom": 1.372}, "Sm": {"anions_around": 6.714, "median_bond_angstrom": 2.372}}, "largest_force_left_ev_angstrom": 0.039, "structure_from_learned_potential": {"lattice_angstrom": [[11.186, 0.0, 0.0], [0.0, 11.186, 0.0], [0.0, 0.0, 11.186]], "sites_fractional": [["Sm", 0.9845, 0.6442, 0.1592], ["Sm", 0.7204, 0.1343, 0.9074], ["O", 0.1725, 0.9942, 0.0939], ["B", 0.8216, 0.8283, 0.2935], ["B", 0.0555, 0.8146, 0.9586], ["O", 0.0422, 0.498, 0.0431], ["Sm", 0.4408, 0.1291, 0.4921], ["B", 0.4925, 0.632, 0.8032], ["O", 0.1584, 0.7518, 0.9721], ["O", 0.0555, 0.2432, 0.6621], ["Sm", 0.5561, 0.8816, 0.3958], ["O", 0.0464, 0.8885, 0.8584], ["Sm", 0.0443, 0.4388, 0.6322], ["B", 0.5034, 0.0038, 0.0317], ["O", 0.6881, 0.3415, 0.3214], ["O", 0.7152, 0.6822, 0.0998], ["O", 0.0028, 0.9942, 0.6286], ["Sm", 0.6624, 0.4996, 0.2036], ["O", 0.585, 0.5817, 0.8635], ["O", 0.441, 0.3013, 0.755], ["Sm", 0.5157, 0.9177, 0.7608], ["Sm", 0.246, 0.2586, 0.7374], ["Sm", 0.6028, 0.1698, 0.2133], ["O", 0.8092, 0.9151, 0.2106], ["O", 0.4451, 0.9267, 0.9584], ["O", 0.6271, 0.0078, 0.0415], ["O", 0.303, 0.5514, 0.1424], ["O", 0.1715, 0.1373, 0.8777], ["Sm", 0.1937, 0.5605, 0.9081], ["O", 0.762, 0.2258, 0.0983], ["Sm", 0.7252, 0.6844, 0.7448], ["O", 0.1352, 0.6419, 0.7326], ["B", 0.1106, 0.4776, 0.3986], ["O", 0.7308, 0.7795, 0.363], ["B", 0.7547, 0.6087, 0.0106], ["Sm", 0.3049, 0.7063, 0.6562], ["Sm", 0.7437, 0.0899, 0.5499], ["Sm", 0.8901, 0.32, 0.3367], ["O", 0.5403, 0.1122, 0.797], ["Sm", 0.2235, 0.8384, 0.3652], ["O", 0.6944, 0.8575, 0.8278], ["O", 0.2704, 0.1403, 0.5803], ["Sm", 0.9839, 0.0916, 0.7974], ["Sm", 0.772, 0.8639, 0.0089], ["B", 0.3405, 0.4414, 0.5401], ["Sm", 0.904, 0.4489, 0.9054], ["O", 0.8028, 0.1223, 0.7356], ["O", 0.8692, 0.7245, 0.6158], ["O", 0.3893, 0.5593, 0.5248], ["O", 0.8272, 0.652, 0.9197], ["O", 0.5153, 0.5406, 0.3508], ["O", 0.8792, 0.03, 0.9828], ["O", 0.6149, 0.2962, 0.8684], ["O", 0.6075, 0.2217, 0.5569], ["O", 0.9705, 0.8132, 0.0492], ["O", 0.2478, 0.4301, 0.615], ["O", 0.2291, 0.2654, 0.1777], ["Sm", 0.3641, 0.3801, 0.2504], ["B", 0.5325, 0.234, 0.7974], ["O", 0.1632, 0.6896, 0.2372], ["O", 0.7462, 0.487, 0.0248], ["Sm", 0.8655, 0.6391, 0.4402], ["O", 0.3781, 0.5951, 0.8274], ["O", 0.4448, 0.0857, 0.1003], ["O", 0.8499, 0.4858, 0.7209], ["O", 0.055, 0.5683, 0.4579], ["Sm", 0.2481, 0.948, 0.9178], ["Sm", 0.2886, 0.0882, 0.2237], ["O", 0.5657, 0.958, 0.5713], ["O", 0.2862, 0.3799, 0.9366], ["O", 0.3968, 0.3551, 0.4775], ["O", 0.3767, 0.9657, 0.3624], ["O", 0.8519, 0.4276, 0.5186], ["O", 0.08, 0.4151, 0.8248], ["O", 0.6332, 0.0543, 0.3618], ["O", 0.9669, 0.2105, 0.1609], ["O", 0.415, 0.7265, 0.403], ["O", 0.9352, 0.7775, 0.3106], ["B", 0.4416, 0.6106, 0.4196], ["Sm", 0.4766, 0.4226, 0.9348], ["O", 0.8594, 0.5262, 0.2708], ["O", 0.2101, 0.5003, 0.3235], ["O", 0.6888, 0.5375, 0.5912], ["O", 0.9201, 0.2598, 0.9584], ["Sm", 0.0804, 0.121, 0.5068], ["O", 0.1795, 0.7997, 0.5387], ["Sm", 0.0357, 0.8073, 0.6679], ["B", 0.7941, 0.4777, 0.6135], ["Sm", 0.5953, 0.3918, 0.4857], ["B", 0.2287, 0.5873, 0.2274], ["O", 0.0752, 0.362, 0.4157], ["O", 0.5153, 0.7129, 0.7127], ["O", 0.5191, 0.3877, 0.1256], ["O", 0.3227, 0.8748, 0.7505], ["B", 0.8802, 0.2261, 0.0733], ["O", 0.4353, 0.207, 0.3097], ["O", 0.1218, 0.0108, 0.333], ["Sm", 0.9931, 0.0006, 0.1665], ["Sm", 0.1331, 0.2901, 0.0162], ["O", 0.8912, 0.1614, 0.4388]]}, "structure_after_r2scan": {"lattice_angstrom": [[11.305, -0.248, -0.071], [-0.248, 11.514, -0.061], [-0.071, -0.061, 11.393]], "sites_fractional": [["Sm", 0.9819, 0.6483, 0.1399], ["Sm", 0.7169, 0.1347, 0.9095], ["O", 0.1698, 0.9715, 0.0979], ["B", 0.8229, 0.825, 0.2941], ["B", 0.042, 0.8188, 0.965], ["O", 0.0335, 0.4863, 0.0427], ["Sm", 0.4396, 0.1227, 0.4966], ["B", 0.4943, 0.6338, 0.7995], ["O", 0.1127, 0.7277, 0.9745], ["O", 0.0574, 0.2448, 0.6627], ["Sm", 0.5591, 0.8794, 0.3902], ["O", 0.0538, 0.8962, 0.8723], ["Sm", 0.0475, 0.4435, 0.6311], ["B", 0.4995, 0.0038, 0.032], ["O", 0.6862, 0.3438, 0.3251], ["O", 0.7174, 0.6791, 0.0972], ["O", 0.0037, 0.9928, 0.6359], ["Sm", 0.6648, 0.5036, 0.2077], ["O", 0.5874, 0.5863, 0.8558], ["O", 0.4504, 0.3051, 0.7504], ["Sm", 0.511, 0.9152, 0.7575], ["Sm", 0.2475, 0.2676, 0.7426], ["Sm", 0.6, 0.1752, 0.2131], ["O", 0.8006, 0.9115, 0.2185], ["O", 0.4516, 0.9213, 0.958], ["O", 0.6206, 0.0158, 0.0534], ["O", 0.2925, 0.5432, 0.1341], ["O", 0.1726, 0.1436, 0.8854], ["Sm", 0.1948, 0.5603, 0.908], ["O", 0.7692, 0.2345, 0.1059], ["Sm", 0.7317, 0.69, 0.7421], ["O", 0.1361, 0.6293, 0.7257], ["B", 0.1178, 0.4863, 0.3971], ["O", 0.7372, 0.7724, 0.3644], ["B", 0.7504, 0.6077, 0.0072], ["Sm", 0.3069, 0.6923, 0.645], ["Sm", 0.7443, 0.0945, 0.5494], ["Sm", 0.8921, 0.3227, 0.3292], ["O", 0.5313, 0.1167, 0.7952], ["Sm", 0.2131, 0.833, 0.3604], ["O", 0.693, 0.8637, 0.8274], ["O", 0.2708, 0.1382, 0.589], ["Sm", 0.9824, 0.0905, 0.8045], ["Sm", 0.7568, 0.8663, 0.0154], ["B", 0.3466, 0.4398, 0.5406], ["Sm", 0.8922, 0.4391, 0.9026], ["O", 0.8011, 0.1239, 0.7384], ["O", 0.8837, 0.7273, 0.6188], ["O", 0.4102, 0.5502, 0.528], ["O", 0.827, 0.649, 0.9217], ["O", 0.513, 0.5429, 0.3467], ["O", 0.8719, 0.0323, 0.9879], ["O", 0.6226, 0.2974, 0.8623], ["O", 0.6091, 0.2238, 0.5589], ["O", 0.9567, 0.8281, 0.0508], ["O", 0.2568, 0.4383, 0.6162], ["O", 0.2277, 0.2588, 0.1803], ["Sm", 0.3642, 0.3787, 0.2543], ["B", 0.5353, 0.2367, 0.7932], ["O", 0.1629, 0.6795, 0.2277], ["O", 0.7302, 0.4897, 0.0181], ["Sm", 0.8791, 0.6433, 0.4389], ["O", 0.3815, 0.5971, 0.826], ["O", 0.4313, 0.0823, 0.0875], ["O", 0.851, 0.4893, 0.7169], ["O", 0.0705, 0.5763, 0.4557], ["Sm", 0.2539, 0.9666, 0.9223], ["Sm", 0.2855, 0.0829, 0.226], ["O", 0.5645, 0.9584, 0.5679], ["O", 0.2915, 0.3801, 0.9309], ["O", 0.3902, 0.3525, 0.477], ["O", 0.3766, 0.958, 0.3601], ["O", 0.8565, 0.4355, 0.5163], ["O", 0.078, 0.4122, 0.8268], ["O", 0.6303, 0.0573, 0.3607], ["O", 0.9714, 0.2081, 0.1582], ["O", 0.413, 0.7169, 0.4114], ["O", 0.9388, 0.7843, 0.3024], ["B", 0.4466, 0.6067, 0.4215], ["Sm", 0.487, 0.4238, 0.9339], ["O", 0.8634, 0.5277, 0.2671], ["O", 0.2157, 0.5055, 0.3217], ["O", 0.7002, 0.546, 0.5832], ["O", 0.9174, 0.2529, 0.9595], ["Sm", 0.0802, 0.1177, 0.5107], ["O", 0.1828, 0.8011, 0.5391], ["Sm", 0.0534, 0.8097, 0.6818], ["B", 0.8003, 0.4856, 0.6083], ["Sm", 0.594, 0.3945, 0.4895], ["B", 0.2262, 0.5814, 0.2211], ["O", 0.0776, 0.3747, 0.4148], ["O", 0.5169, 0.7129, 0.7105], ["O", 0.5195, 0.3805, 0.1282], ["O", 0.3117, 0.8604, 0.7576], ["B", 0.8837, 0.2244, 0.0751], ["O", 0.4335, 0.2044, 0.3139], ["O", 0.1214, 0.0086, 0.335], ["Sm", 0.9875, 0.9997, 0.1719], ["Sm", 0.1306, 0.2981, 0.0196], ["O", 0.8934, 0.1658, 0.4364]]}, "run_times": ["r²SCAN and HSE06 on the channel's crystal in our DFT code (8 atoms): 26 s on 16 vCPUs (Intel Xeon).", "melt, quench and vibrations of the glass with PET-MAD, 6 runs (100 atoms): 1,105 to 3,260 s each on 4 vCPUs (AMD EPYC, Intel Xeon).", "r²SCAN relaxation of the glass in our DFT code, 6 runs (100 atoms): 294 to 645 s each on 16 vCPUs (AMD EPYC, Intel Xeon).", "levels of the glass in our DFT code, once with HSE06 and twice with dielectric-dependent PBE0, 6 runs (100 atoms): 169 to 279 s each on 16 vCPUs (AMD EPYC, Intel Xeon).", "melt and quench of the insulator on the channel with PET-MAD, 10 runs (219 atoms): 625 to 1,197 s each on 16 vCPUs (AMD EPYC, Intel Xeon).", "r²SCAN relaxation of the stack in our DFT code, 10 runs (219 atoms): 126 to 310 s each on 16 vCPUs (AMD EPYC, Intel Xeon)."]}